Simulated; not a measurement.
{"series": "SiH2CH2CHCH2* → CH2CHCH2* + SiH2*, on the clean faces of conductors", "what_changes": "the face", "about": "These values are gathered from the members' own records, and the series may have further members that aren't given here. A pair of members is compared in the methods that have both. The methods disagree on it if two put it in opposite orders, each by more than any stated margin, and it's otherwise too close to tell if one is within that margin. Signs are counted likewise. A percentage is null where the mean size is within the margin. Agreement between methods doesn't show that they're right.", "quantities": [{"quantity": "the reaction's energy, in eV", "methods_and_checks": ["Plane-wave PAW DFT. rev-vdW-DF2 made the structures and vibrations, from starts that learned potentials proposed, and r²SCAN+rVV10, optB88-vdW and RPBE are single points on those structures. optB88-vdW is close kin to rev-vdW-DF2, so their agreement shows little, and RPBE has no dispersion, so it binds large fragments too weakly. A star marks what is adsorbed. Each fragment is alone in its cell on a clean face, where a film that grows is crowded and rough. Energies are electronic, with no zero-point energy unless they say so. Against 9 binding energies of H, O and small molecules on Ru, Rh and Ir, derived from measurements, the mean absolute error was 0.33 eV (29% of the mean size) in rev-vdW-DF2, 0.49 (43%) in r²SCAN+rVV10, 0.33 (29%) in optB88-vdW and 0.29 (25%) in RPBE. In rev-vdW-DF2, all of them were too strong. RPBE's error is mostly that of NH₃ and two alkanes, which it binds too weakly or not at all. In rev-vdW-DF2, 7 differences between them of over 0.2 eV (0.61 on average) were 25% off, and 100% had the right sign. So rev-vdW-DF2 missed our pass mark (0.2 eV and 25%, with differences under 50% off and 85% right in sign). Trends between faces are barely tested. No measured case had a halogen, a precursor or a large ligand, or was on Mo or a compound."], "members": [{"member": "CoSi(100)", "rev-vdW-DF2": 0.34, "r²SCAN+rVV10": 0.27, "optB88-vdW": 0.32, "RPBE": 0.32}, {"member": "CoSi₂(110)", "rev-vdW-DF2": 0.41, "r²SCAN+rVV10": 0.25, "optB88-vdW": 0.59, "RPBE": 0.31}, {"member": "CoSi₂(111)", "rev-vdW-DF2": -0.01, "r²SCAN+rVV10": -0.09, "optB88-vdW": -0.01, "RPBE": -0.05}, {"member": "IrSi(011)", "rev-vdW-DF2": -0.08, "r²SCAN+rVV10": -0.09, "optB88-vdW": -0.14, "RPBE": -0.18}, {"member": "MnP-type RhSi(011)", "rev-vdW-DF2": 0.09, "r²SCAN+rVV10": 0.13, "optB88-vdW": 0.01, "RPBE": -0.14}, {"member": "NiSi(010)", "rev-vdW-DF2": -0.01, "r²SCAN+rVV10": -0.21, "optB88-vdW": 0.01, "RPBE": -0.02}, {"member": "NiSi(111)", "rev-vdW-DF2": -0.49, "r²SCAN+rVV10": -0.61, "optB88-vdW": -0.5, "RPBE": -0.52}, {"member": "NiSi₂(111)", "rev-vdW-DF2": 0.27, "r²SCAN+rVV10": 0.29, "optB88-vdW": 0.34, "RPBE": 0.29}, {"member": "PtSi(011)", "rev-vdW-DF2": 0.16, "r²SCAN+rVV10": 0.05, "optB88-vdW": 0.23, "RPBE": 0.19}, {"member": "δ-Ni₂Si(100)", "rev-vdW-DF2": 0.44, "r²SCAN+rVV10": 0.45, "optB88-vdW": 0.45, "RPBE": 0.44}], "agreement": {"margin": 0.05, "all methods but RPBE": {"on_each_member's_sign": {"agree": 6, "disagree": 0, "too_close_to_tell": 4}, "on_each_pair's_order": {"agree": 35, "disagree": 3, "too_close_to_tell": 7}}, "all methods": {"on_each_member's_sign": {"agree": 6, "disagree": 1, "too_close_to_tell": 3}, "on_each_pair's_order": {"agree": 34, "disagree": 5, "too_close_to_tell": 6}}, "r²SCAN+rVV10 against rev-vdW-DF2": {"on_each_member's_sign": {"agree": 7, "disagree": 0, "too_close_to_tell": 3}, "on_each_pair's_order": {"agree": 37, "disagree": 2, "too_close_to_tell": 6}, "mean_difference": -0.068, "mean_absolute_difference_as_percent_of_the_mean_size": 35.7, "mean_absolute_difference_in_changes_between_members_as_percent_of_their_mean_size": 30.3}, "optB88-vdW against rev-vdW-DF2": {"on_each_member's_sign": {"agree": 7, "disagree": 0, "too_close_to_tell": 3}, "on_each_pair's_order": {"agree": 40, "disagree": 0, "too_close_to_tell": 5}, "mean_difference": 0.018, "mean_absolute_difference_as_percent_of_the_mean_size": 22.6, "mean_absolute_difference_in_changes_between_members_as_percent_of_their_mean_size": 26.3}, "RPBE against rev-vdW-DF2": {"on_each_member's_sign": {"agree": 7, "disagree": 1, "too_close_to_tell": 2}, "on_each_pair's_order": {"agree": 37, "disagree": 2, "too_close_to_tell": 6}, "mean_difference": -0.048, "mean_absolute_difference_as_percent_of_the_mean_size": 25.2, "mean_absolute_difference_in_changes_between_members_as_percent_of_their_mean_size": 26.1}}}, {"quantity": "the barrier, as the rise from the reactants to the highest of them, the top and the products, in eV", "methods_and_checks": ["Plane-wave PAW DFT. rev-vdW-DF2 made the structures and vibrations, from starts that learned potentials proposed, and r²SCAN+rVV10, optB88-vdW and RPBE are single points on those structures. optB88-vdW is close kin to rev-vdW-DF2, so their agreement shows little, and RPBE has no dispersion, so it binds large fragments too weakly. A star marks what is adsorbed. Each fragment is alone in its cell on a clean face, where a film that grows is crowded and rough. Energies are electronic, with no zero-point energy unless they say so. Against 15 barriers of small molecules on Ru, Rh, Ir and NiAl, derived from measurements (three are those of functionals that match molecular beams, one of them RPBE), the mean absolute error was 0.41 eV (46% of the mean size) in rev-vdW-DF2, 0.50 (55%) in r²SCAN+rVV10, 0.35 (39%) in optB88-vdW and 0.16 (18%) in RPBE. On average rev-vdW-DF2 put the 7 from the gas 0.56 eV (77%) too low, the 5 splittings on the surface 0.29 eV (31%) too low and the 3 recombinations 0.28 eV (22%) too high. In rev-vdW-DF2, 29 differences between them of over 0.2 eV (0.87 on average) were 58% off, and 86% had the right sign. So rev-vdW-DF2 missed our pass mark (0.2 eV and 25%, with differences under 50% off and 85% right in sign). RPBE met it. Trends between faces are barely tested. No measured case had a halogen, a precursor or a large ligand, or was on Mo or a silicide."], "members": [{"member": "CoSi(100)", "rev-vdW-DF2": 0.97, "r²SCAN+rVV10": 0.93, "optB88-vdW": 1.01, "RPBE": 1.08}, {"member": "CoSi₂(110)", "rev-vdW-DF2": 1.13, "r²SCAN+rVV10": 1.15, "optB88-vdW": 1.17, "RPBE": 1.0}, {"member": "CoSi₂(111)", "rev-vdW-DF2": 0.39, "r²SCAN+rVV10": 0.55, "optB88-vdW": 0.25, "RPBE": 0.22}, {"member": "IrSi(011)", "rev-vdW-DF2": 0.71, "r²SCAN+rVV10": 0.88, "optB88-vdW": 0.54, "RPBE": 0.47}, {"member": "MnP-type RhSi(011)", "note": "On the lowest proposed path DFT found no saddle, and its start relaxed straight to the products. ", "rev-vdW-DF2": 0.42, "r²SCAN+rVV10": 0.49, "optB88-vdW": 0.33, "RPBE": 0.15}, {"member": "NiSi(010)", "rev-vdW-DF2": 0.93, "r²SCAN+rVV10": 1.0, "optB88-vdW": 0.99, "RPBE": 0.87}, {"member": "NiSi(111)", "rev-vdW-DF2": 0.91, "r²SCAN+rVV10": 0.82, "optB88-vdW": 1.05, "RPBE": 1.03}, {"member": "NiSi₂(111)", "note": "On the lowest proposed path DFT found no saddle, and its start relaxed straight to the products. ", "rev-vdW-DF2": 0.96, "r²SCAN+rVV10": 1.05, "optB88-vdW": 1.05, "RPBE": 0.93}, {"member": "PtSi(011)", "rev-vdW-DF2": 0.79, "r²SCAN+rVV10": 0.91, "optB88-vdW": 0.77, "RPBE": 0.77}, {"member": "δ-Ni₂Si(100)", "rev-vdW-DF2": 1.1, "r²SCAN+rVV10": 1.11, "optB88-vdW": 1.13, "RPBE": 1.2}], "agreement": {"margin": 0.05, "all methods but RPBE": {"on_each_member's_sign": {"agree": 10, "disagree": 0}, "on_each_pair's_order": {"agree": 32, "disagree": 4, "too_close_to_tell": 9}}, "all methods": {"on_each_member's_sign": {"agree": 10, "disagree": 0}, "on_each_pair's_order": {"agree": 30, "disagree": 8, "too_close_to_tell": 7}}, "r²SCAN+rVV10 against rev-vdW-DF2": {"on_each_member's_sign": {"agree": 10, "disagree": 0}, "on_each_pair's_order": {"agree": 33, "disagree": 2, "too_close_to_tell": 10}, "mean_difference": 0.058, "mean_absolute_difference_as_percent_of_the_mean_size": 10.1, "mean_absolute_difference_in_changes_between_members_as_percent_of_their_mean_size": 34.0}, "optB88-vdW against rev-vdW-DF2": {"on_each_member's_sign": {"agree": 10, "disagree": 0}, "on_each_pair's_order": {"agree": 37, "disagree": 0, "too_close_to_tell": 8}, "mean_difference": -0.002, "mean_absolute_difference_as_percent_of_the_mean_size": 9.9, "mean_absolute_difference_in_changes_between_members_as_percent_of_their_mean_size": 40.3}, "RPBE against rev-vdW-DF2": {"on_each_member's_sign": {"agree": 10, "disagree": 0}, "on_each_pair's_order": {"agree": 35, "disagree": 1, "too_close_to_tell": 9}, "mean_difference": -0.059, "mean_absolute_difference_as_percent_of_the_mean_size": 15.0, "mean_absolute_difference_in_changes_between_members_as_percent_of_their_mean_size": 57.9}}}]}